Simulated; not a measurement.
{"formula": "Ti2PdC", "space_group": "R3m", "property": "electric field gradients and quadrupole couplings", "method": {"name": "r²SCAN", "program": "our DFT code", "known_error": "In our tests on 74 crystals, none a known magnet or with a U, 83 quadrupole couplings lay typically 10% from the measured ones, but small ones can be far off, and in four salts with nearly degenerate d orbitals Fe's Mössbauer splittings were mostly 1.6 to 3 times too large."}, "notes": ["The gradients are for atoms at rest. Vzz is the tensor's principal value of largest size. A coupling is the size of eQVzz/h, for the isotope's tabulated quadrupole moment Q (Stone, IAEA, INDC(NDS)-0833, 2021). A site's number counts its element's sites in the structure's order.", "The gradient at Pd is what is left of large parts that cancel. In our repeats of gradients over 0.3 × 10²¹ V/m² that passed our other checks, our DFT code's and VASP's sizes differed by over a quarter at 3 of 36 sites of Pd and 12 of 55 of Pt.", "The gradients are those of the magnetic state, whose order, uneven filling of the orbitals or slight distortion can give a site a gradient or an asymmetry that the structure's symmetry forbids. Where it makes a site's atoms differ, the largest is given. An NQR line leaves out the hyperfine field of that order, which would split it."], "caution": "Some of these results are doubtful; see the notes after them.", "values": {"sites": {"Ti1": {"Vzz_1e21_V_per_m2": 0.11, "asymmetry": 0.0, "Vzz_axis": "along c", "isotope": "49Ti", "quadrupole_coupling_size_MHz": 0.671, "highest_NQR_line_MHz": 0.144}, "Ti2": {"Vzz_1e21_V_per_m2": -0.38, "asymmetry": 0.0, "Vzz_axis": "along c", "isotope": "49Ti", "quadrupole_coupling_size_MHz": 2.25, "highest_NQR_line_MHz": 0.482}, "Pd": {"Vzz_1e21_V_per_m2": 13.8, "asymmetry": 0.0, "isotope": "105Pd", "quadrupole_coupling_size_MHz": 220, "highest_NQR_line_MHz": 66.0}, "C": {"Vzz_1e21_V_per_m2": 0.34, "asymmetry": 0.0}}}, "structure": {"cell": {"a": 3.027, "c": 19.86}, "sites": [["Ti", "3a", 0, 0, 0], ["Ti", "3a", 0, 0, 0.2149], ["Pd", "3a", 0, 0, 0.4409], ["C", "3a", 0, 0, 0.608]], "relaxed_in": "r²SCAN", "starting_structure": "a calculated one from the Alexandria database"}, "ground_state": {"method": "r²SCAN", "program": "our DFT code", "energy_above_hull_meV_per_atom": 66, "magnetic_order": "ferromagnetic", "kind_of_order_is_decided_in_this_method": false}, "notes_on_the_results": {"notes": ["At Pd and C, a coarser mesh of k-points may change the gradient by up to a quarter, or by 0.04 × 10²¹ V/m² where it is small.", "The remaining notes are on the crystal's structure and ground state.", "The magnetic order is undecided, since the lowest states are too close to rank with confidence. DFT often gives a metal weak moments that the real one lacks, so this one's may not be real."]}, "run_times": {"this_property": ["Our DFT code, r²SCAN single point with electric field gradients, 2 runs (4 atoms, spin-polarised): 1.8 min (10,584 k-points) and 5.2 min (21,600 k-points) on 16 vCPUs (Intel Xeon)."]}}